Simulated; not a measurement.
{"material": "amorphous SiO₂/largely crystalline HfO₂ with an oxide layer of 75% Nb and 25% Te", "family": "dipole layers between amorphous silica and largely crystalline hafnia", "design": {"dopant": "Te", "codopant": "Nb", "share": 75}, "added_cations_1e14_per_cm2": {"Nb": 5.44, "Te": 1.81}, "method": "Learned potentials made this structure. NEP89 quenched the two films, and PET-MAD relaxed them, and then, with every mass set to 25 u, melted the middle of the stack at 5000 K, held it at 3200 K for 4.5 ps, cooled it to 1400 K in 9 ps and then to 100 K, and relaxed it. r²SCAN at 500 eV (PAW, Γ point, dipole correction) then relaxed it for up to 12 steps, towards 0.12 eV/Å. Atoms tagged 0 stayed where the potentials put them, and those tagged 2 moved as one body. The undoped stacks' and crystalline oxides' values were calculated beforehand in the DFT code, with the same PAW files. A threshold shift is the vacuum step of a blank, which is the same stack with a layer of HfO₂, less this stack's.", "check_against_measurements": "This method missed its check: for six elements, differences between mean shifts were 0.32 V off, where 0.25 was allowed and predicting no change gives 0.44. That supports a large change's direction, and not its size. The other quantities are unchecked. No measured shift was compared for Nb. No measured shift was compared for Te.", "limits": "There is no silicon channel, gate metal or fixed charge, and the layer was put at the interface by hand. The potentials have no explicit long-range electrostatics. PET-MAD's energies favour large dipoles more than r²SCAN's do, so it probably exaggerates differences between layers. The slab's free faces can set its gap. The melt's height is fixed by an assumed volume for each oxide, which the added thickness mostly repeats.", "note": "This is one small glass. Its step scatters from glass to glass by 0.6 to 1.2 V, depending on the layer, so only the mean of many is a prediction. A state's shares are as the DFT code divides it among the atoms, and another division would give other shares.", "zero_of_the_shifts": "The blank only adds HfO₂ to HfO₂, which should shift nothing, yet its vacuum step lies 0.26 ± 0.05 V from that of the stack with no layer, for an unknown cause. So the zero of these shifts is unsure by about that much, and those from the blank were mostly more negative than the measured ones.", "threshold_shift_of_all_cells_V": {"mean": -0.487, "standard_error": 0.064, "cells": 126, "mean_from_the_stack_with_no_layer": -0.21}, "r2SCAN": {"vacuum_step_hafnia_less_silica_eV": -0.276, "slab_gap_eV": 2.909, "highest_filled_state_shares": {"Si": 0.03, "O": 0.76, "Hf": 0.0, "Nb": 0.01, "Te": 0.19}, "lowest_empty_state_shares": {"Si": 0.01, "O": 0.3, "Hf": 0.02, "Nb": 0.67, "Te": 0.01}, "threshold_shift_V": -0.121, "largest_force_left_eV_per_angstrom": 0.096, "dopants": {"Nb": {"effective_coordination_number": 4.74, "oxygen_bond_angstrom": 1.933, "share_of_its_oxygens_on_Si": 0.28, "share_of_its_oxygens_on_Hf": 0.56}, "Te": {"effective_coordination_number": 3.49, "oxygen_bond_angstrom": 1.953, "share_of_its_oxygens_on_Si": 0.86, "share_of_its_oxygens_on_Hf": 0.14}}, "Si_O_Si_bridges": 40, "oxygens_on_one_Si": 17, "O_O_bonds": 0}, "structure_from_the_learned_potentials": {"cell_angstrom": [10.5, 10.5, 31.0], "elements": "Si O O Si Si Si Si O O Si Si O Si O O O O O O Si O O Si O O O O Si O Si O Si O O O O O O Si O O O Si O Si O Si Si O Si O Si Si O O Si O O O O O O O Si O Si O O O O O O O O O O Hf O O O O O O Hf Hf O Hf Hf Hf Hf O Hf O O Hf Hf Hf O O O O O O Hf Hf O O O O O O O Hf O O Hf O O O O O Hf O Hf O O O O O O O Hf O Hf O Hf Hf O O O Hf O Hf Hf O O O O O O O O Nb O Nb O O O O Nb O Nb O Nb Te O O O O Nb Te", "tags": "111001111100101010001101100110101000101010111000011100101001101101110101111211211211111112111211211121221121112122111221211122121221121121112211111111111111111111111111111", "positions_angstrom": [[10.476, 10.046, 14.075], [3.643, 2.339, 13.074], [4.21, 7.394, 11.012], [3.596, 3.694, 6.769], [5.059, 10.08, 8.589], [9.219, 5.163, 10.88], [3.798, 3.97, 12.623], [0.392, 10.039, 12.496], [2.195, 3.867, 11.856], [2.719, 8.005, 11.264], [6.963, 6.134, 8.356], [6.933, 4.547, 8.647], [0.854, 10.454, 11.02], [4.485, 0.013, 5.378], [0.11, 10.489, 17.184], [4.47, 0.942, 7.892], [2.552, 8.125, 12.863], [0.477, 1.61, 8.036], [4.698, 9.013, 7.441], [1.615, 8.083, 7.227], [8.269, 3.687, 13.57], [9.931, 5.764, 9.533], [4.222, 6.594, 6.722], [3.103, 5.237, 13.584], [8.343, 3.809, 10.656], [10.227, 4.294, 7.378], [6.672, 10.283, 8.755], [5.644, 8.084, 10.603], [3.501, 10.288, 13.946], [5.058, 1.201, 6.375], [10.418, 4.688, 11.849], [3.952, 9.093, 5.977], [10.168, 10.346, 9.898], [4.401, 7.62, 5.441], [2.312, 8.982, 6.018], [0.42, 6.954, 7.155], [6.597, 8.494, 11.85], [8.428, 6.353, 7.653], [4.466, 3.294, 9.826], [5.656, 6.439, 7.464], [3.544, 7.712, 15.069], [4.059, 3.789, 8.316], [2.768, 8.872, 14.261], [3.32, 2.209, 10.16], [7.32, 3.284, 9.545], [4.502, 2.638, 5.925], [7.608, 0.792, 7.856], [0.862, 3.185, 7.853], [8.03, 2.126, 8.728], [7.345, 6.724, 15.467], [1.986, 5.848, 16.281], [1.899, 2.871, 10.588], [9.959, 5.845, 7.894], [2.048, 3.235, 6.752], [9.393, 3.031, 16.243], [10.395, 0.1, 8.289], [6.58, 7.159, 9.61], [1.39, 3.783, 9.279], [3.802, 5.15, 6.12], [4.843, 9.437, 10.03], [2.096, 9.404, 10.651], [8.996, 0.065, 7.427], [10.469, 4.681, 14.889], [8.882, 4.072, 15.032], [0.916, 9.347, 8.028], [3.588, 1.352, 14.341], [5.924, 2.602, 9.986], [1.427, 7.074, 18.481], [6.688, 1.162, 6.54], [4.471, 4.314, 11.118], [2.917, 7.122, 7.636], [8.293, 6.253, 11.604], [4.141, 0.772, 18.792], [3.335, 0.446, 21.418], [8.968, 10.123, 21.034], [6.613, 0.311, 25.622], [5.741, 3.393, 19.566], [0.976, 4.346, 18.016], [8.543, 6.087, 23.982], [1.482, 3.355, 20.866], [3.714, 3.603, 18.735], [9.807, 4.047, 23.24], [2.723, 5.782, 20.216], [10.117, 0.206, 19.337], [1.128, 8.777, 17.237], [6.292, 9.444, 19.195], [2.608, 1.761, 20.031], [5.634, 7.076, 20.693], [10.46, 2.405, 22.208], [5.141, 5.887, 24.491], [8.861, 7.45, 21.849], [5.446, 2.353, 22.703], [9.085, 9.257, 14.148], [3.454, 9.478, 24.45], [7.02, 10.456, 20.804], [10.171, 5.973, 22.682], [7.48, 7.665, 23.275], [3.024, 9.323, 16.977], [6.357, 1.934, 20.846], [3.866, 4.048, 16.067], [6.525, 4.888, 25.465], [7.644, 7.842, 16.581], [0.245, 7.588, 23.746], [5.373, 9.93, 24.431], [2.2, 7.889, 20.275], [6.472, 8.672, 21.716], [7.287, 2.754, 23.532], [5.964, 6.312, 22.642], [3.256, 7.809, 22.017], [5.656, 9.504, 16.837], [1.865, 2.55, 23.366], [0.436, 8.143, 21.075], [2.617, 0.622, 23.194], [5.939, 7.958, 24.602], [9.443, 5.763, 18.21], [9.243, 7.162, 19.765], [0.828, 0.938, 20.862], [6.259, 0.343, 22.814], [4.499, 4.174, 23.468], [8.009, 0.609, 18.885], [3.387, 6.618, 24.993], [2.729, 4.134, 22.338], [2.48, 1.73, 15.493], [0.593, 1.776, 16.485], [8.422, 9.344, 23.893], [9.766, 0.879, 23.337], [10.049, 5.456, 20.697], [8.778, 2.474, 25.571], [1.274, 9.242, 14.892], [1.714, 5.713, 22.959], [4.334, 1.364, 24.018], [9.729, 3.947, 19.338], [8.39, 5.49, 15.769], [8.055, 1.003, 24.452], [4.159, 8.139, 19.522], [10.06, 9.29, 22.661], [8.18, 4.13, 24.667], [4.078, 2.949, 21.187], [9.973, 2.079, 18.373], [5.831, 2.363, 17.77], [2.337, 7.746, 23.749], [1.332, 9.677, 23.498], [7.837, 2.171, 17.418], [3.905, 2.311, 17.036], [10.489, 1.016, 14.71], [1.09, 1.56, 11.045], [0.093, 6.923, 13.275], [5.818, 6.17, 15.531], [10.368, 7.485, 16.268], [5.515, 5.165, 20.229], [7.331, 7.007, 19.711], [1.755, 6.698, 11.024], [4.416, 9.527, 18.205], [9.182, 2.762, 20.84], [2.659, 5.309, 18.411], [7.735, 3.676, 18.827], [4.94, 1.638, 15.227], [9.305, 8.843, 18.575], [7.108, 3.238, 15.647], [1.252, 5.768, 12.611], [1.511, 9.568, 19.154], [0.101, 5.728, 16.58], [4.066, 6.222, 17.546], [7.507, 9.486, 17.542], [8.441, 8.01, 12.528], [5.356, 4.127, 13.51], [7.507, 7.173, 13.931], [7.845, 0.361, 16.396], [2.068, 1.818, 17.982], [3.958, 5.875, 15.601], [6.532, 2.708, 13.931]]}, "structure_after_r2SCAN": {"cell_angstrom": [10.5, 10.5, 31.0], "elements": "Si O O Si Si Si Si O O Si Si O Si O O O O O O Si O O Si O O O O Si O Si O Si O O O O O O Si O O O Si O Si O Si Si O Si O Si Si O O Si O O O O O O O Si O Si O O O O O O O O O O Hf O O O O O O Hf Hf O Hf Hf Hf Hf O Hf O O Hf Hf Hf O O O O O O Hf Hf O O O O O O O Hf O O Hf O O O O O Hf O Hf O O O O O O O Hf O Hf O Hf Hf O O O Hf O Hf Hf O O O O O O O O Nb O Nb O O O O Nb O Nb O Nb Te O O O O Nb Te", "tags": "111001111100101010001101100110101000101010111000011100101001101101110101111211211211111112111211211121221121112122111221211122121221121121112211111111111111111111111111111", "positions_angstrom": [[10.354, 10.122, 14.035], [3.586, 2.38, 13.059], [4.179, 7.423, 11.043], [3.596, 3.694, 6.769], [5.059, 10.08, 8.589], [9.19, 5.177, 10.874], [3.744, 4.012, 12.608], [0.345, 10.083, 12.482], [2.153, 3.898, 11.842], [2.675, 8.017, 11.282], [6.963, 6.134, 8.356], [6.933, 4.547, 8.647], [0.83, 10.47, 11.012], [4.485, 0.013, 5.378], [-0.04, 10.604, 17.148], [4.47, 0.942, 7.892], [2.485, 8.171, 12.871], [0.477, 1.61, 8.036], [4.698, 9.013, 7.441], [1.615, 8.083, 7.227], [8.151, 3.702, 13.533], [9.921, 5.768, 9.532], [4.222, 6.594, 6.722], [3.047, 5.277, 13.569], [8.342, 3.807, 10.649], [10.227, 4.294, 7.378], [6.672, 10.283, 8.755], [5.614, 8.088, 10.603], [3.36, 10.347, 13.955], [5.058, 1.201, 6.375], [10.374, 4.712, 11.858], [3.952, 9.093, 5.977], [10.148, 10.355, 9.889], [4.401, 7.62, 5.441], [2.312, 8.982, 6.018], [0.42, 6.954, 7.155], [6.572, 8.537, 11.834], [8.428, 6.353, 7.653], [4.452, 3.312, 9.833], [5.656, 6.439, 7.464], [3.371, 7.779, 15.11], [4.059, 3.789, 8.316], [2.626, 8.936, 14.269], [3.316, 2.218, 10.172], [7.312, 3.283, 9.547], [4.502, 2.638, 5.925], [7.608, 0.792, 7.856], [0.862, 3.185, 7.853], [8.03, 2.126, 8.728], [7.24, 6.803, 15.418], [1.862, 5.864, 16.256], [1.89, 2.881, 10.587], [9.959, 5.845, 7.894], [2.048, 3.235, 6.752], [9.253, 3.111, 16.204], [10.395, 0.1, 8.289], [6.549, 7.159, 9.609], [1.39, 3.783, 9.279], [3.802, 5.15, 6.12], [4.825, 9.446, 10.026], [2.063, 9.414, 10.65], [8.996, 0.065, 7.427], [10.349, 4.734, 14.84], [8.761, 4.136, 14.979], [0.916, 9.347, 8.028], [3.476, 1.412, 14.335], [5.911, 2.623, 10.002], [1.291, 7.17, 18.448], [6.688, 1.162, 6.54], [4.424, 4.353, 11.099], [2.917, 7.122, 7.636], [8.245, 6.263, 11.575], [3.976, 0.87, 18.761], [3.159, 0.566, 21.383], [8.789, 10.223, 20.981], [6.422, 0.44, 25.574], [5.593, 3.503, 19.52], [0.826, 4.444, 17.996], [8.352, 6.216, 23.933], [1.284, 3.485, 20.809], [3.555, 3.698, 18.696], [9.616, 4.176, 23.192], [2.58, 5.892, 20.2], [9.947, 0.334, 19.303], [0.946, 8.884, 17.216], [6.137, 9.569, 19.134], [2.437, 1.877, 19.986], [5.446, 7.179, 20.661], [10.277, 2.537, 22.18], [4.95, 6.016, 24.443], [8.67, 7.58, 21.801], [5.25, 2.485, 22.657], [8.945, 9.36, 14.06], [3.262, 9.608, 24.401], [6.846, 10.576, 20.761], [9.98, 6.106, 22.64], [7.288, 7.794, 23.227], [2.839, 9.437, 16.971], [6.178, 2.052, 20.804], [3.796, 4.124, 16.039], [6.334, 5.018, 25.417], [7.524, 7.933, 16.52], [0.054, 7.717, 23.697], [5.182, 10.059, 24.383], [2.029, 7.998, 20.242], [6.286, 8.794, 21.656], [7.096, 2.883, 23.484], [5.781, 6.434, 22.591], [3.089, 7.923, 21.979], [5.497, 9.574, 16.785], [1.674, 2.679, 23.318], [0.268, 8.212, 21.054], [2.426, 0.751, 23.146], [5.748, 8.087, 24.553], [9.295, 5.863, 18.165], [9.048, 7.264, 19.715], [0.652, 1.063, 20.824], [6.067, 0.472, 22.766], [4.308, 4.303, 23.42], [7.85, 0.716, 18.843], [3.195, 6.748, 24.945], [2.543, 4.269, 22.282], [2.35, 1.833, 15.451], [0.457, 1.876, 16.438], [8.23, 9.474, 23.844], [9.574, 1.008, 23.288], [9.82, 5.56, 20.665], [8.587, 2.603, 25.523], [1.125, 9.308, 14.876], [1.523, 5.842, 22.911], [4.142, 1.494, 23.97], [9.576, 4.048, 19.312], [8.264, 5.549, 15.724], [7.864, 1.132, 24.404], [3.993, 8.258, 19.488], [9.872, 9.412, 22.624], [7.988, 4.259, 24.618], [3.883, 3.073, 21.144], [9.818, 2.191, 18.331], [5.686, 2.454, 17.74], [2.145, 7.875, 23.701], [1.141, 9.806, 23.449], [7.682, 2.273, 17.386], [3.771, 2.389, 17.005], [10.37, 1.093, 14.665], [1.075, 1.573, 11.03], [0.043, 6.984, 13.262], [5.699, 6.284, 15.473], [10.249, 7.545, 16.217], [5.372, 5.266, 20.197], [7.139, 7.144, 19.644], [1.725, 6.706, 11.033], [4.268, 9.626, 18.16], [9.004, 2.852, 20.796], [2.505, 5.4, 18.391], [7.583, 3.781, 18.783], [4.818, 1.679, 15.233], [9.147, 8.943, 18.518], [6.971, 3.31, 15.607], [1.187, 5.799, 12.627], [1.307, 9.672, 19.143], [-0.038, 5.794, 16.539], [3.932, 6.286, 17.53], [7.353, 9.577, 17.493], [8.395, 8.034, 12.472], [5.289, 4.159, 13.476], [7.472, 7.202, 13.879], [7.695, 0.452, 16.356], [1.913, 1.927, 17.94], [3.848, 5.942, 15.572], [6.433, 2.73, 13.905]]}, "run_times": ["melt and quench of 2 cells with the learned potential PET-MAD, 64 runs (171 atoms): 3,088 to 7,959 s each on 4 vCPUs (AMD EPYC, Intel Xeon).", "r²SCAN relaxation, 128 runs (171 atoms): 127 to 1,144 s each on 16 vCPUs (AMD EPYC, Intel Xeon).", "HSE06 single point, 4 runs (171 atoms): 452 to 833 s each on 16 vCPUs (AMD EPYC, Intel Xeon)."]}